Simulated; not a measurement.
{"formula": "Ag2BeSiS4", "space_group": "I-4", "property": "second-order optical susceptibility", "method": {"name": "r²SCAN perturbation theory to third order, for the electrons at low frequency with the ions held", "program": "The DFT code, with our own scripts for the figures over directions", "known_error": "In our tests on 17 crystals with gaps over 1.5 eV in r²SCAN, a main entry was typically 15% from the one measured with infrared light and at worst 3 times it, in NaNO₂, and small entries were far rougher."}, "notes": ["The response has local fields but no excitons, and keeps r²SCAN's own gap, which is about 2.8 eV on its k-mesh, though a mesh can miss the band edges.", "d is half of χ⁽²⁾, in Voigt's notation with x, y and z along a, b and c. Symmetry, and Kleinman's at low frequency, gives the entries that aren't listed, and all change sign in the inverted crystal.", "A powder's d is Kurtz and Perry's root mean square over orientations, which ignores phase matching. The largest d is a size, without its sign.", "The remaining notes are on the crystal's structure and ground state.", "r²SCAN puts Cu's and Ag's filled d levels too high, so such a compound's gap is typically 0.6 to 1.1 eV too narrow, and can close."], "structure": {"cell": {"a": 5.63, "c": 9.645}, "sites": [["Ag", "2a", 0, 0, 0], ["Ag", "2c", 0, 0.5, 0.25], ["Be", "2b", 0, 0, 0.5], ["Si", "2d", 0, 0.5, 0.75], ["S", "8g", 0.1858, 0.25, 0.6232]], "relaxed_in": "r²SCAN", "starting_structure": "a calculated one from the Alexandria database"}, "values": {"powder_d_pm_per_V": 7.84, "largest_d_with_pump_and_harmonic_polarised_alike_pm_per_V": 10.7, "light_polarised_for_that_d": "at θ = 55° from z and φ = 35° from x", "d_pm_per_V": {"d14": 8.68, "d31": 3.26}, "refractive_indices_for_light_polarised": {"across c": 2.454, "along c": 2.352}, "miller_ratio_pm_per_V": 0.068}, "ground_state": {"method": "r²SCAN", "program": "dft", "energy_above_hull_meV_per_atom": 0, "magnetic_order": "none"}, "notes_on_the_results": {"notes": ["Miller's ratio is the powder's d over the cube of the mean linear susceptibility. The run bounds its own numerical error at 0.27 pm/V in an entry of d."]}, "run_times": {"this_property": ["r²SCAN DFPT Raman tensors and χ⁽²⁾ with their ground state (8 atoms, 4×4×4 k-mesh, 6×6×6 k-mesh for the field's response in a reduced basis): 4.7 min on 16 vCPUs (AMD EPYC)."]}}